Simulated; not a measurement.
{"formula": "ZnInF5", "space_group": "C2/c", "property": "orbital make-up of the electronic states", "method": {"name": "r²SCAN, with Löwdin's projections of the states", "program": "our DFT code", "known_error": "In our tests on 61 crystals, our DFT code and VASP agreed within 0.05 eV on a centre and 1 point on a share nine times in ten, but another choice of orbitals often changes a share by 10 to 60% of itself, and typically moves a centre by 0.1 eV, or by 0.3 for an early metal's d and 0.7 for a metal's p."}, "notes": ["Our DFT code projects the states on free atoms' orbitals, made orthogonal by Löwdin's method, and our own script averages over energy, so counts and shares are approximate.", "A shell's centre is the mean energy of the middle 80% of its filled states, over all its element's atoms, and its marks are the means around their 10% and 90% points. Its count includes its share of the bonds, so a formally empty shell has one too.", "What a shell has below the lowest energy that is counted, as in the 2s bands of N, O and F, is left out, so its count can be short.", "In our tests against measurement (in arXiv:1505.05245 and arXiv:2007.11150), r²SCAN put the d states of Zn and Cd 1.6 to 3.2 eV too high.", "Energies are from the valence-band top, and states are counted down to −12 eV, or −17 for Zn 3d and In 5s. A shell may have gaps between its marks, so its centre is a mean and needn't be a level. Weight in a distant band can pull a mark far out, and the centre too.", "The shares of the highest filled and the lowest empty state are means over any states that are degenerate with them. Those within 0.3 eV can differ, since a flatter band nearby can outweigh that state.", "These states are calculated without spin–orbit coupling, which would split In 5p.", "The remaining notes are on the crystal's structure and ground state.", "The gap of a halide in r²SCAN is typically 25 to 35% too narrow, by our tests."], "caution": "Some of these results are doubtful; see the notes after them.", "structure": {"cell": {"a": 8.727, "b": 6.372, "c": 7.867, "beta": 116.87}, "sites": [["Zn", "4e", 0, 0.482, 0.25], ["In", "4a", 0, 0, 0], ["F", "4e", 0, 0.1262, 0.25], ["F", "8f", 0.0355, 0.3082, 0.9517], ["F", "8f", 0.2583, 0.0605, 0.6504]], "relaxed_in": "r²SCAN", "starting_structure": "a guess, made by putting other elements into a known structure and scaling its cell"}, "values": {"filled_shells": {"Zn 3d": {"electrons_per_atom": 9.9, "centre_eV": -2.76, "lower_mark_eV": -4.2, "upper_mark_eV": -0.8}, "In 5s": {"electrons_per_atom": 0.4, "centre_eV": -5.14, "lower_mark_eV": -5.8, "upper_mark_eV": -2.2}, "In 5p": {"electrons_per_atom": 0.5, "centre_eV": -3.26, "lower_mark_eV": -4.7, "upper_mark_eV": -1.5}, "F 2p": {"electrons_per_atom": 5.7, "centre_eV": -2.23, "lower_mark_eV": -4.6, "upper_mark_eV": -0.9}}, "shares_within_0.3_eV_of_the_valence_band_top_percent": {"F 2p": 60, "Zn 3d": 37, "the rest": 3}, "shares_within_0.3_eV_of_the_conduction_band_bottom_percent": {"In 5s": 46, "F 2p": 5, "In 5p": 2, "the rest": 47}, "shares_of_the_highest_filled_state_percent": {"F 2p": 61, "Zn 3d": 35, "the rest": 4}, "shares_of_the_lowest_empty_state_percent": {"In 5s": 46, "F 2p": 3, "the rest": 50}}, "ground_state": {"method": "r²SCAN", "program": "our DFT code", "energy_above_hull_meV_per_atom": 62, "magnetic_order": "none"}, "notes_on_the_results": {"notes": ["The rest of the states lies in shells that aren't named, such as most elements' outer s, or in no orbital, as between the atoms. At the conduction-band bottom it is so large that the named shells are a poor description. Most metals' empty p shells aren't projected on, so their neighbours' counts and shares take in part of that weight."]}, "run_times": {"this_property": ["Our DFT code, r²SCAN single point with density of states (14 atoms, 6×6×6 k-mesh, 12×12×12 k-mesh for the density of states): 33 s on 16 vCPUs (AMD EPYC)."]}}